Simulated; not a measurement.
{"formula": "MnScInS3", "space_group": "Pnma", "property": "electric field gradients and quadrupole couplings", "method": {"name": "r²SCAN", "program": "dft", "known_error": "In our tests on 74 crystals, none a known magnet or with a U, 83 quadrupole couplings lay typically 10% from the measured ones, but small ones can be far off, and in four salts with nearly degenerate d orbitals Fe's Mössbauer splittings were mostly 1.6 to 3 times too large."}, "notes": ["The gradients are for atoms at rest. Vzz is the tensor's principal value of largest size. A coupling is the size of eQVzz/h, for the isotope's tabulated quadrupole moment Q (Stone, IAEA, INDC(NDS)-0833, 2021). A site's number counts its element's sites in the structure's order.", "Spin–orbit coupling is left out, which can move the gradients at and beside In. In our tests it moved some heavy elements' by next to nothing, and Bi's in Bi₂Se₃ by over half.", "The gradients are those of the magnetic state, whose order, uneven filling of the orbitals or slight distortion can give a site a gradient or an asymmetry that the structure's symmetry forbids. Where it makes a site's atoms differ, the largest is given. An NQR line leaves out the hyperfine field of that order, which would split it.", "The remaining notes are on the crystal's structure and ground state.", "r²SCAN can choose the wrong magnetic order, or give one to a crystal that really has none."], "caution": "Some of these results are doubtful; see the notes after them.", "values": {"sites": {"Mn": {"Vzz_1e21_V_per_m2": -6.9, "asymmetry": 0.08, "isotope": "55Mn", "quadrupole_coupling_size_MHz": 55.1, "highest_NQR_line_MHz": 16.5}, "Sc": {"Vzz_1e21_V_per_m2": -0.69, "asymmetry": 0.53, "isotope": "45Sc", "quadrupole_coupling_size_MHz": 3.65, "highest_NQR_line_MHz": 0.759}, "In": {"Vzz_1e21_V_per_m2": -14.7, "asymmetry": 0.93, "Vzz_axis": "at 45° to its shortest bond (to S)", "isotope": "115In", "quadrupole_coupling_size_MHz": 274, "highest_NQR_line_MHz": 42.4}, "S1": {"Vzz_1e21_V_per_m2": 2.94, "asymmetry": 0.47, "isotope": "33S", "quadrupole_coupling_size_MHz": 4.94, "highest_NQR_line_MHz": 2.56}, "S2": {"Vzz_1e21_V_per_m2": 3.94, "asymmetry": 0.19, "isotope": "33S", "quadrupole_coupling_size_MHz": 6.61, "highest_NQR_line_MHz": 3.33}, "S3": {"Vzz_1e21_V_per_m2": -2.12, "asymmetry": 0.6, "isotope": "33S", "quadrupole_coupling_size_MHz": 3.55, "highest_NQR_line_MHz": 1.88}}}, "structure": {"cell": {"a": 8.94, "b": 3.739, "c": 15.248}, "sites": [["Mn", "4c", 0.2303, 0.25, 0.1369], ["Sc", "4c", 0.3436, 0.25, 0.4387], ["In", "4c", -0.0031, 0.25, 0.6644], ["S", "4c", 0.2067, 0.25, 0.2927], ["S", "4c", 0.3259, 0.25, 0.9894], ["S", "4c", 0.4569, 0.25, 0.6017]], "relaxed_in": "r²SCAN", "starting_structure": "a calculated one from the Open Quantum Materials Database"}, "ground_state": {"method": "r²SCAN", "program": "dft", "energy_above_hull_meV_per_atom": 79, "magnetic_order": "antiferromagnetic"}, "notes_on_the_results": {"notes": ["By Löwdin's projections, In's p orbital along the axis of Vzz holds 0.65 electrons, and the two across it 0.40 each on average. These counts move charge from anions to cations, so they compare only between sites with like neighbours, and to about 0.03 electron. In our tests such counts followed large changes of a gradient, but not always those of about 10%.", "Where the asymmetry is near 1, Vzz's sign and axis say little.", "The remaining notes are on the crystal's structure and ground state.", "Without a U, the gap in r²SCAN of a compound with moments on an open d shell can be several times too narrow."]}, "run_times": {"this_property": ["r²SCAN single point with electric field gradients (48 atoms, 40 k-points, spin-polarised): 79 s on 16 vCPUs (Intel Xeon).", "r²SCAN single point (48 atoms, 40 k-points, spin-polarised): 1.7 min on 16 vCPUs (Intel Xeon).", "Together these used 48 vCPU-minutes."]}}